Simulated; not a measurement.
{"formula": "Ni3OF5", "space_group": "P1", "property": "refractive index and optical absorption", "method": {"name": "r²SCAN+U by independent particles, moved to HSE06's gap, without excitons, local fields, phonons or spin–orbit coupling", "program": "dft", "known_error": "We have no test on magnets, and in our tests on 54 other crystals with direct gaps over 1.2 eV, it missed the refractive index measured below the gap by 3% on average."}, "notes": ["The onsets share the error of HSE06's gap. In our tests on 44 magnetic insulators of 3d metals, HSE06 missed the measured gap, mostly an edge of absorption, by 0.7 eV on average, and was usually too wide.", "The remaining notes are on the crystal's structure and ground state.", "In our tests on five chlorides and bromides, the gap in r²SCAN with a U was up to 1.5 eV too narrow. We have tested no fluoride, whose gap may be several eV too narrow.", "r²SCAN+U can choose the wrong magnetic order, or give one to a crystal that really has none."], "caution": "Some of these results are doubtful; see the notes after them.", "structure": {"cell": {"a": 5.559, "b": 5.573, "c": 7.249, "alpha": 72.25, "beta": 72.35, "gamma": 72.38}, "sites": [["Ni", "1a", 0, 0, 0], ["Ni", "1a", 0.0077, 0.9973, 0.5068], ["Ni", "1a", 0.322, 0.3189, 0.6711], ["Ni", "1a", 0.3311, 0.3239, 0.1809], ["Ni", "1a", 0.6679, 0.6579, 0.3393], ["Ni", "1a", 0.6783, 0.641, 0.8384], ["O", "1a", 0.2319, 0.2227, 0.4699], ["O", "1a", 0.9715, 0.3483, 0.8366], ["F", "1a", 0.03, 0.6316, 0.1692], ["F", "1a", 0.0984, 0.0926, 0.2069], ["F", "1a", 0.3039, 0.687, 0.5066], ["F", "1a", 0.3725, 0.9487, 0.8391], ["F", "1a", 0.4303, 0.4182, 0.877], ["F", "1a", 0.5683, 0.5534, 0.138], ["F", "1a", 0.6351, 0.0204, 0.1717], ["F", "1a", 0.6954, 0.2948, 0.5115], ["F", "1a", 0.7719, 0.7624, 0.5389], ["F", "1a", 0.9013, 0.8834, 0.8048]], "relaxed_in": "r²SCAN+U (U = 2.4 eV on Ni)", "starting_structure": "a calculated one from the Alexandria database"}, "values": {"refractive_index_at_long_wavelengths": 1.68, "electronic_permittivity": 2.83, "refractive_index_at_589_nm": 1.74, "refractive_index_at_589_nm_by_polarisation": {"at 35° from a": 1.72, "at 34° from c": 1.72, "at 55° from b": 1.77}, "birefringence_at_long_wavelengths": 0.048, "birefringence_at_589_nm": 0.055, "abbe_number": 14, "onset_of_direct_absorption_at_1_per_μm_eV": 2.98, "onset_above_band_gap_eV": 0.17, "onset_of_direct_absorption_at_10_per_μm_eV": 3.55, "direct_absorption_at_589_nm_per_μm": 0, "efficiency_of_an_ideal_solar_cell_0.5_μm_thick_by_direct_absorption_percent": 3.8}, "ground_state": {"method": "r²SCAN+U", "program": "dft", "energy_above_hull_meV_per_atom": 68, "magnetic_order": "antiferromagnetic"}, "notes_on_the_results": {"notes": ["Every transition is moved up by 1.50 eV, which makes the least direct gap 2.81 eV, as in HSE06. That is also its band gap.", "The transition across r²SCAN+U's least direct gap is forbidden or nearly so: its Kane energy 2|p|²/m is under 0.01 eV. No transition at that point up to 3.0 eV higher has a mean Kane energy of 1 eV.", "Some polarisation reaches 1 per μm at 2.93 eV, and at 3.47 eV all of them do, a spread of 0.54 eV. The first polarisation lies at 6° from a and the last at 22° from c, 81° apart. In between, the strongest absorption falls back to 0.53 per μm, at 3.17 eV.", "Up to 10 eV, the mean ε₂, smoothed by 0.1 eV, has peaks of 2.8 at 3.7 eV and 1.2 at 6.8 eV.", "Sunlight (AM1.5G) offers 3.0 mA/cm² above the band gap of 2.81 eV, of which a film 500 nm thick on a mirror, with no reflection at its front, absorbs 1.7. With only the radiative loss of a perfect absorber with that gap, a film's efficiency would be 3.8%. That is as uncertain as the absorption near the edge.", "The shift exceeds the gap that it corrects, so the strength of the absorption near the edge is uncertain. Where that absorption is strong, the index is uncertain too, even at long wavelengths. In a magnet one shift for all transitions is crude, and those within an ion's own shell, which colour many such crystals, are missing."]}, "run_times": {"this_property": ["HSE06 single point with band energies (36 atoms, 24 k-points, bands at 4 k-points, spin-polarised): 1.7 min on 32 vCPUs (Intel Xeon).", "r²SCAN+U single point with independent-particle optics (36 atoms, 120 k-points, 343 bands, k·p interpolation between the k-points, spin-polarised): 7.8 min on 16 vCPUs (AMD EPYC).", "r²SCAN+U single point with independent-particle optics (36 atoms, 120 k-points, 1 k-point for the optics, 104 empty bands, spin-polarised): 4.6 min on 16 vCPUs (AMD EPYC).", "Together these used 4.2 vCPU-hours."]}}